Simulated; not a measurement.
{"formula": "GaP", "space_group": "F-43m", "property": "the gap and the moments in HISS, a hybrid with two range separations", "method": {"name": "a middle-range hybrid, starting from the crystal as relaxed in r²SCAN", "program": "dft", "run_in": "HISS", "in_general": "HISS has exact exchange only at middle range (Lucero et al., 2012). Spin–orbit coupling and zero-point motion are left out. Allowing for those, in our tests it usually beat HSE06 in main-group semiconductors above 1.5 eV (tetrahedral ones mostly within 0.3), copper and silver halides, and wide-gap ionic crystals, though there it stays too narrow. Narrower gaps were too wide, and transition-metal oxides' by up to 3 eV. The DFT code gives the levels and the moments, and our own scripts find the band edges among them.", "caveats": ["The authors of HISS fitted its three parameters partly to the band gaps of a small set of solids, and this crystal may have been among them."]}, "notes": ["The DFT code calculated the crystal as relaxed in r²SCAN, with no atom moved, in HISS, which has exact exchange only at middle range, on PBE: at most 36%, where two electrons are 0.8 Å apart, and none where they meet or are far apart."], "structure": {"cell": {"a": 5.451}, "sites": [["Ga", "4a", 0, 0, 0], ["P", "4c", 0.25, 0.25, 0.25]], "relaxed_in": "r²SCAN", "starting_structure": "a measured one from the Crystallography Open Database"}, "values": {"band_gap_by_HISS_in_eV": 2.54, "excess_of_the_least_direct_gap_over_the_band_gap_by_HISS_in_eV": 0.73}, "notes_on_the_results": {"notes": ["Band gap (HISS): 2.54 eV, indirect, from Γ to a point near k = (0.85, 0, 0). The least direct gap is 3.27 eV, at Γ. r²SCAN's own gap is 1.84 eV, and its least direct gap is 2.36 eV. Here k is in the reciprocal axes of the conventional cell."]}, "run_times": {"this_calculation": ["HISS single point with band energies (2 atoms, 6×6×6 k-mesh, bands at 2 k-points): 11 s on 16 vCPUs (Intel Xeon)."]}}